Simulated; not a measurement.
{"formula": "SrFeN3", "space_group": "Cmcm", "property": "dielectric response", "method": {"name": "r²SCAN+U (U = 2.5 eV on Fe) finite displacements for the vibrations and the Born charges, by forces and Berry phases, and HSE06 perturbation theory for the electronic permittivity, at 0 K, in its magnetic order", "program": "dft", "known_error": "In our tests of this method on magnetic insulators in which HSE06 gave a value, most of them with a U, the electronic permittivity was typically 5% from the measured one (12 crystals, whose mean errors reached 10%), and the static one typically 7% (15, many measured at room temperature, whose mean errors reached 21%)."}, "notes": ["Perturbation theory here doesn't take r²SCAN with spin, so the electronic permittivity is HSE06's, on the same structure.", "The indices and the reflectance, at normal incidence, hold well below the gap and above the vibrations, and the polarisability is by Clausius and Mossotti's relation. A single permittivity is a mean over directions, and the single index and the reflectance follow from the mean electronic permittivity. The principal indices are listed lowest first, and the birefringence is their spread.", "Tensors have x along a and y in the plane of a and b, and a Born tensor is that of the atom at its site's listed position, with a row for each direction of the field. An element's sites are numbered in the structure's order.", "The listed frequencies are harmonic, at Γ and transverse, with each degenerate set given once, and a negative one is imaginary. Stability away from Γ wasn't calculated.", "The remaining notes are on the crystal's structure and ground state.", "r²SCAN can choose the wrong magnetic order, or give one to a crystal that really has none."], "caution": "Some of these results are doubtful; see the notes after them.", "structure": {"cell": {"a": 4.071, "b": 11.979, "c": 5.662}, "sites": [["Sr", "4c", 0, 0.3828, 0.25], ["Fe", "4c", 0, 0.0933, 0.25], ["N", "4a", 0, 0, 0], ["N", "8g", 0.1509, 0.6917, 0.25]], "relaxed_in": "r²SCAN", "starting_structure": "a calculated one from the Alexandria database"}, "values": {"static_permittivity": null, "electronic_permittivity": 7.89, "ionic_permittivity": null, "refractive_index": 2.81, "principal_refractive_indices": [2.374, 2.638, 3.33], "birefringence": 0.956, "reflectance_below_the_gap": 0.226, "electronic_polarisability_Å3_per_formula_unit": 11.9, "static_permittivity_tensor": null, "electronic_permittivity_tensor": [[11.1, 0, 0], [0, 5.64, 0], [0, 0, 6.96]], "born_charges_e": [{"site": "Sr", "mean": 2.55, "tensor": [[2.54, 0, 0], [0, 2.58, 0], [0, 0, 2.53]]}, {"site": "Fe", "mean": 2.45, "tensor": [[2.02, 0, 0], [0, 1.9, 0], [0, 0, 3.42]]}, {"site": "N1", "mean": -2.69, "tensor": [[-1.69, 0, 0], [0, -2.0, -0.77], [0, -1.68, -4.38]]}, {"site": "N2", "mean": -1.15, "tensor": [[-1.44, 2.43, 0], [-2.18, -1.24, 0], [0, 0, -0.78]]}], "infrared_active_frequencies_cm-1": [-84, -53, 80, 123, 173, 227, 307, 382, 403, 455, 760, 864, 1582], "permittivity_that_each_adds": null, "other_optical_frequencies_cm-1": [-124, 33, 84, 125, 128, 199, 223, 229, 231, 274, 318, 426, 454, 1627], "highest_polar_longitudinal_frequency_cm-1": 1606}, "ground_state": {"method": "r²SCAN", "program": "dft", "energy_above_hull_meV_per_atom": 0, "magnetic_order": "antiferromagnetic"}, "notes_on_the_results": {"notes": ["In r²SCAN the gap is under 0.3 eV, so the crystal was relaxed again in r²SCAN+U, with a U of 2.5 eV on Fe. These results are for that crystal, and the structure that is given is the one from which it began. The new cell is 3.7% larger, and its gap on the k-mesh is 0.79 eV.", "The static permittivity is too unsure to count as a result. A vibration at Γ is imaginary, at 124i cm⁻¹, so in r²SCAN+U the crystal would distort, unless zero-point motion or heat holds it. The ions' response holds only at a minimum. Moving the atoms along the vibration at 124i cm⁻¹ would lower the space group to C222_1. From the electrons and the real vibrations alone, the static permittivity would be 13.8 along a, 10.8 along b and 34.9 along c, with a mean of 19.8. That leaves out a polar vibration that came out imaginary or at zero, so a real crystal's value may be far higher for a field along that vibration's dipole.", "The lowest optical vibration's kinetic energy is 100% N, and the highest one's 100% N.", "By site, the lowest vibration's kinetic energy is 68% N1 and 32% N2.", "Where the gap without exact exchange is narrow or closed, as it is here, HSE06's electronic permittivity can be far off.", "The structure's symmetry forbids piezoelectricity.", "For comparison, the crystal was relaxed again and calculated wholly in PBEsol, with a U of 3.5 eV on Fe. Against the new cell's, its volume there is 4.0% smaller. Its gap on the k-mesh is then 0.21 eV. That gives a mean electronic permittivity of 16.51 and no firm static one, with the lowest vibration at 129i cm⁻¹. That relaxation, and any run in PBEsol with phonons or Berry phases, count in this record's times, but not in its values.", "The remaining notes are on the crystal's structure and ground state.", "Calculated moments can open a gap as narrow as this crystal's in one that is really a metal, as r²SCAN's do in TaSe₂, though a real gap may also be wider."]}, "run_times": {"this_property": ["r²SCAN+U single point, 2 runs (10 atoms, spin-polarised): 24 s (72 k-points) and 31 s (270 k-points) on 4 vCPUs (AMD EPYC).", "r²SCAN+U single point (10 atoms, 384 k-points, spin-polarised): 13 s on 16 vCPUs (AMD EPYC).", "r²SCAN+U relaxation (10 atoms, 144 k-points, spin-polarised, 7 steps): 15 s on 16 vCPUs (AMD EPYC).", "r²SCAN+U single point with band energies, 2 runs (10 atoms, 270 k-points, spin-polarised): 12 s (bands at 43 k-points) and 18 s (bands at 192 k-points) on 16 vCPUs.", "r²SCAN+U finite-difference Γ-point phonons with their ground state (10 atoms, 160 k-points, spin-polarised): 3.2 min on 16 vCPUs (AMD EPYC).", "r²SCAN+U single point with Berry-phase polarisation, 13 runs (10 atoms, 567 k-points, spin-polarised): 14 to 44 s each on 16 vCPUs (AMD EPYC), summing to 5.7 min.", "HSE06 single point (10 atoms, 72 k-points, spin-polarised): 37 s on 16 vCPUs (AMD EPYC).", "HSE06 DFPT permittivity and Born charges with their ground state (10 atoms, 72 k-points, further k-points of its own for the field's response, spin-polarised): 4.7 min on 32 vCPUs (AMD EPYC).", "PBEsol+U single point, 6 runs (10 atoms, spin-polarised): from 12 s (48 k-points, light settings) to 55 s (384 k-points) on 4 vCPUs (AMD EPYC), summing to 2.6 min.", "PBEsol+U search for the lowest filling of the orbitals, 2 runs (10 atoms, 36 k-points, spin-polarised, light settings): 11 to 18 s each on 4 vCPUs (AMD EPYC).", "PBEsol+U relaxation (10 atoms, 144 k-points, spin-polarised, 7 steps): 14 s on 16 vCPUs (AMD EPYC).", "PBEsol+U single point with band energies (10 atoms, 320 k-points, bands at 191 k-points, spin-polarised): 24 s on 16 vCPUs (AMD EPYC).", "PBEsol+U single point with band energies (10 atoms, 320 k-points, bands at 30 k-points, spin-polarised): 35 s on 4 vCPUs (AMD EPYC).", "PBEsol+U DFPT Γ-point phonons, permittivity and Born charges with their ground state (10 atoms, 320 k-points, 420-point k-mesh for the density and further k-points of its own for the field's response, spin-polarised): 2.9 min on 16 vCPUs (AMD EPYC).", "Together these used 6.6 vCPU-hours."]}}